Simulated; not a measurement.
{"formula": "CaSn3Te4", "space_group": "I4/mmm", "property": "Bader charges", "method": {"name": "r²SCAN+rVV10, with Bader's analysis of the density", "program": "our DFT code", "known_error": "In our tests on over 100 crystals, our DFT code's and VASP's mean charges of an element differed by 0.01 e in the median, and by about 0.3 e at most, in perchlorates, where our DFT code's match a calculation with all the electrons."}, "notes": ["Sites are numbered by element in the order of the structure's list, and are given only where an element's atoms differ by 0.05 e or more.", "A Bader charge is not an oxidation state: in a salt it's usually smaller, and in an alloy it also counts how the atoms share the space.", "Our own script averages the atoms' charges, and gives any maximum of the density on a bond between two like atoms of a non-metal or metalloid to those atoms.", "The values leave out spin–orbit coupling.", "The remaining notes are on the crystal's structure and ground state.", "With spin–orbit coupling a gap in r²SCAN+rVV10 is usually too narrow, so it needn't be nearer the real one than the gap without."], "caution": "The crystal's structure or ground state is in some doubt; see the notes after the results.", "structure": {"cell": {"a": 6.34, "c": 12.72}, "sites": [["Ca", "2a", 0, 0, 0], ["Sn", "2b", 0, 0, 0.5], ["Sn", "4d", 0, 0.5, 0.25], ["Te", "4c", 0, 0.5, 0], ["Te", "4e", 0, 0, 0.2502]], "relaxed_in": "r²SCAN+rVV10", "starting_structure": "a calculated one from the Open Quantum Materials Database"}, "values": {"mean_charges_e": {"Ca": 1.46, "Sn": 0.71, "Te": -0.89}, "charges_of_unlike_sites_e": {"Te1": -0.96, "Te2": -0.83}, "mean_basin_volumes_Å3": {"Ca": 15.0, "Sn": 25.8, "Te": 40.8}}, "ground_state": {"method": "r²SCAN+rVV10", "program": "our DFT code", "energy_above_hull_meV_per_atom": 14, "magnetic_order": "none"}, "notes_on_the_results": {"notes": ["The remaining notes are on the crystal's structure and ground state.", "The crystal's relaxation began in space group Cmcm with 16 atoms in the primitive cell, and ended within 0.03 Å of the higher symmetry of space group I4/mmm.", "In r²SCAN+rVV10, a gap as narrow as this crystal's is often half the real one, or less."]}, "run_times": {"this_property": ["Our DFT code, r²SCAN+rVV10 single point with Bader charges (16 atoms, 72 k-points): 51 s on 4 vCPUs (AMD EPYC)."]}}